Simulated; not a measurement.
{"formula": "Mg4Ir7Si6", "space_group": "Im-3m", "property": "plasma frequency and Fermi velocity", "method": {"name": "r²SCAN", "program": "The DFT code and BoltzTraP2 26.3.1", "known_error": "In our tests on 28 metals, its plasma frequencies missed the measured ones by 13% in the median and were mostly too high, most of all in the magnets Fe and FeSn, at 1.7 and 2.6 times the measured."}, "notes": ["BoltzTraP2 interpolated the bands from 220 irreducible k-points. The sums over the Fermi surface are at 300 K, without spin–orbit coupling. The plasma frequency is Drude's, unscreened. All electrons are taken to have one mean free path λ, which isn't calculated. Correlations that make electrons heavier are left out."], "values": {"plasma_frequency_eV": 2.7, "rms_fermi_velocity_1e5_m_per_s": 3.13, "resistivity_times_mean_free_path_1e-16_ohm_m2": 23.8}, "structure": {"cell": {"a": 7.955}, "sites": [["Mg", "8c", 0.25, 0.25, 0.25], ["Ir", "2a", 0, 0, 0], ["Ir", "12d", 0.25, 0, 0.5], ["Si", "12e", 0.3137, 0, 0]], "relaxed_in": "r²SCAN", "starting_structure": "a calculated one from the Alexandria database"}, "ground_state": {"method": "r²SCAN", "program": "dft", "energy_above_hull_meV_per_atom": 74, "magnetic_order": "none"}, "notes_on_the_results": {"notes": ["On their own k-mesh, these sums have 0.42 states per eV and atom at the Fermi level."]}, "run_times": {"this_property": ["r²SCAN single point with band energies (17 atoms, 6×6×6 k-mesh, bands at 20 k-points): 15 s on 4 vCPUs (AMD EPYC).", "r²SCAN single point with band energies, 6 runs (17 atoms, 6×6×6 k-mesh): from 7 s (bands at 47 k-points) to 28 s (bands at 320 k-points) on 16 vCPUs (AMD EPYC), summing to 1.8 min.", "BoltzTraP2, band interpolation and Boltzmann transport, 4 runs (17 atoms, 8 bands): from 3 s (20 irreducible k-points) to 5 s (220 irreducible k-points) on 4 vCPUs (AMD EPYC), summing to 15 s.", "Together these used 31 vCPU-minutes."]}}